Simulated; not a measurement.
{"formula": "BAsO4", "space_group": "I-4", "property": "Seebeck coefficient against doping and temperature", "of": {"carriers": "electrons"}, "method": {"name": "Boltzmann equation at a constant relaxation time, on HSE06's bands with spin–orbit coupling, as our own script fitted them to its levels and r²SCAN's", "program": "The DFT code and BoltzTraP2 26.3.1"}, "notes": ["BoltzTraP2 interpolated the bands from 190 k-points that symmetry leaves distinct, and misses further points near the edges by about 1 meV.", "Each mass is that of one parabolic band with as many electrons and the same conductivity or Seebeck coefficient.", "The values without an axis are for grains of all orientations side by side.", "While one sign of carrier conducts, the coefficient depends on how the relaxation time changes with energy, and not on its length. The second set of values has scattering in proportion to the density of states, which in doped crystals missed measurements by more, nearly always falling short, and sometimes had the wrong sign.", "The highest power factor is sought among the dopings of 10¹⁷ to 10²¹ per cm³ that give the coefficient the carriers' own sign, and leave the Fermi level within 0.5 eV of the gap.", "Doping only moves the Fermi level in the static crystal's bands, which is crude at 10²¹ per cm³. Phonon drag and polarons are left out, and whether the crystal can be so doped or so heated isn't calculated.", "The remaining notes are on the crystal's structure and ground state.", "The gap in r²SCAN is typically 20 to 30% too narrow, by our tests."], "caution": "Some of these results are doubtful; see the notes after them.", "values": {"net_doping_per_cm3": [1e+18, 1e+19, 1e+20, 1e+21], "seebeck_coefficient_microvolt_per_K": {"300 K": [-435, -242, -85, -21], "600 K": [-525, -329, -148, -41], "900 K": [-579, -382, -194, -61]}, "seebeck_coefficient_with_scattering_by_density_of_states_microvolt_per_K": {"300 K": [-385, -196, -54, -4], "600 K": [-474, -278, -104, -9], "900 K": [-524, -327, -143, -16]}, "seebeck_coefficient_by_axis_microvolt_per_K": {"a": {"300 K": [-434, -241, -84, -20], "600 K": [-525, -328, -148, -40], "900 K": [-579, -381, -194, -60]}, "c": {"300 K": [-435, -242, -85, -21], "600 K": [-526, -329, -149, -43], "900 K": [-580, -383, -196, -64]}}, "conductivity_over_relaxation_time_1e18_per_ohm_m_s": {"300 K": [0.043, 0.43, 4.1, 30], "600 K": [0.041, 0.41, 4.0, 30], "900 K": [0.039, 0.39, 3.8, 29]}, "conductivity_over_relaxation_time_by_axis_1e18_per_ohm_m_s": {"a": {"300 K": [0.042, 0.41, 3.9, 28], "600 K": [0.04, 0.39, 3.8, 28], "900 K": [0.037, 0.37, 3.6, 27]}, "c": {"300 K": [0.047, 0.47, 4.5, 34], "600 K": [0.045, 0.45, 4.3, 33], "900 K": [0.043, 0.43, 4.1, 32]}}, "fermi_level_above_the_conduction_band_bottom_eV": {"300 K": [-0.06, 0.0, 0.12, 0.48], "600 K": [-0.19, -0.06, 0.1, 0.47], "900 K": [-0.33, -0.15, 0.06, 0.46]}, "conductivity_mass_in_electron_masses": {"300 K": [0.65, 0.65, 0.69, 0.93], "600 K": [0.68, 0.68, 0.71, 0.95], "900 K": [0.72, 0.72, 0.75, 0.98]}, "seebeck_mass_in_electron_masses": {"300 K": [0.63, 0.63, 0.64, 0.69], "600 K": [0.64, 0.64, 0.65, 0.69], "900 K": [0.65, 0.65, 0.66, 0.69]}, "highest_power_factor_over_relaxation_time_1e10_W_per_m_K2_s": {"300 K": 3.2, "600 K": 8.7, "900 K": 15}, "doping_at_that_power_factor_per_cm3": {"300 K": 4e+19, "600 K": 1e+20, "900 K": 2e+20}, "seebeck_coefficient_at_that_power_factor_microvolt_per_K": {"300 K": -138, "600 K": -136, "900 K": -140}, "gap_of_these_bands_eV": 6.86}, "structure": {"cell": {"a": 4.486, "c": 6.813}, "sites": [["B", "2a", 0, 0, 0], ["As", "2c", 0, 0.5, 0.25], ["O", "8g", 0.1579, 0.2246, 0.1175]], "relaxed_in": "r²SCAN", "starting_structure": "a measured one from the Crystallography Open Database"}, "ground_state": {"method": "r²SCAN", "program": "dft", "energy_above_hull_meV_per_atom": 0, "magnetic_order": "none"}, "notes_on_the_results": {"notes": ["The bands are r²SCAN's, corrected by a fit to HSE06's own levels at 62 k-points. Near the edges the fit misses a point that is left out of it by about 4 meV, on average.", "The bands have a gap of 6.86 eV, against a gap of 5.52 eV in r²SCAN with spin–orbit coupling.", "Within 0.3 eV of their bottom, the conduction bands have minima at Γ (one valley).", "The remaining notes are on the crystal's structure and ground state.", "An estimate puts this formula's other structure higher. It rests on a stored DFT result in the DFT code's r²SCAN+rVV10, shifted by a fit to the scale of the DFT code's r²SCAN. Only the shift depends on a structure that a learned potential relaxed."], "on_the_method": {"known_error": "In our only tests with gaps over 1 eV in r²SCAN, on three oxides and TiCoSb, whose gaps reach 2.2 eV, it fell short of all 14 measured coefficients, typically by a third."}}, "run_times": {"this_property": ["r²SCAN+SOC single point with band energies, 2 runs (6 atoms, 5×5×5 k-mesh): 10 s (bands at 112 k-points) and 12 s (bands at 87 k-points) on 16 vCPUs (AMD EPYC).", "r²SCAN+SOC single point with band energies, 3 runs (6 atoms, 5×5×5 k-mesh): from 10 s (bands at 15 k-points) to 14 s (bands at 14 k-points) on 4 vCPUs, summing to 37 s.", "Gaussian-process model of a hybrid's correction to the bands, 3 runs: 1 to 2 s each on 4 vCPUs (AMD EPYC), summing to 5 s.", "HSE06+SOC single point with band energies, 2 runs (6 atoms, 75 k-points, light settings): 34 s (bands at 20 k-points) and 55 s (bands at 28 k-points) on 16 vCPUs (AMD EPYC).", "BoltzTraP2, band interpolation and Boltzmann transport (6 atoms, 12 bands, 190 irreducible k-points): 12 s on 4 vCPUs (AMD EPYC).", "BoltzTraP2, band interpolation and search for valleys (6 atoms, 12 bands, 190 irreducible k-points): 5 s on 4 vCPUs (AMD EPYC).", "Together these used 34 vCPU-minutes."]}}